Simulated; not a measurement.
{"formula": "Sr2AgPtO6", "space_group": "P2_1/c", "property": "Bader charges", "method": {"name": "r²SCAN, with Bader's analysis of the density", "program": "our DFT code", "known_error": "In our tests on over 100 crystals, our DFT code's and VASP's mean charges of an element differed by 0.01 e in the median, and by about 0.3 e at most, in perchlorates, where our DFT code's match a calculation with all the electrons."}, "notes": ["A Bader charge is not an oxidation state: in a salt it's usually smaller, and in an alloy it also counts how the atoms share the space.", "Our own script averages the atoms' charges, and gives any maximum of the density on a bond between two like atoms of a non-metal or metalloid to those atoms.", "Electrons between the atoms, as in an electride, count as an atom's unless the density has a maximum there.", "The values leave out spin–orbit coupling.", "The remaining notes are on the crystal's structure and ground state.", "Without a U, r²SCAN can turn an insulating oxide or halide with moments into a metal.", "The magnetic orders were compared without spin–orbit coupling, which is strong on Pt, and can change which is lowest.", "r²SCAN can give a metal moments that are too large, or that the real one lacks, and can choose the wrong order."], "structure": {"cell": {"a": 5.681, "b": 5.89, "c": 9.822, "beta": 125.38}, "sites": [["Ag", "2a", 0, 0, 0], ["Sr", "4e", 0.2376, 0.0562, 0.7508], ["Pt", "2d", 0.5, 0, 0.5], ["O", "4e", 0.1758, 0.1866, 0.4562], ["O", "4e", 0.2689, 0.7206, 0.4512], ["O", "4e", 0.3544, 0.0289, 0.2644]], "relaxed_in": "r²SCAN", "starting_structure": "a calculated one from the Alexandria database"}, "values": {"mean_charges_e": {"Ag": 1.08, "Sr": 1.64, "Pt": 1.86, "O": -1.04}, "mean_basin_volumes_Å3": {"Ag": 13.9, "Sr": 15.8, "Pt": 11.5, "O": 12.8}}, "ground_state": {"method": "r²SCAN", "program": "our DFT code", "energy_above_hull_meV_per_atom": 80, "magnetic_order": "ferromagnetic"}, "run_times": {"this_property": ["Our DFT code, r²SCAN single point with Bader charges (20 atoms, 350 k-points, spin-polarised): 78 s on 16 vCPUs (AMD EPYC)."]}}